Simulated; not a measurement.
{"formula": "AuSn3Te4", "space_group": "R3m", "property": "Mössbauer parameters", "of": {"nucleus": "197Au"}, "method": {"name": "r²SCAN+rVV10", "program": "dft", "known_error": "Those of linear gold(I) were 11 to 38% too small, and those of square-planar gold(III) up to 1.9 mm/s off, most of all where the measured one is near zero."}, "notes": ["Spin–orbit coupling is left out, which can move the gradients at and beside Au, Sn and Te. In our tests it moved some heavy elements' by next to nothing, and Bi's in Bi₂Se₃ by over half."], "values": {"sites": {"Au": {"isomer_shift_mm_per_s": null, "quadrupole_splitting_mm_per_s": -0.51, "Vzz_1e21_V_per_m2": -4.83, "asymmetry": 0, "Vzz_axis": "along c (towards a neighbouring Te)"}}}, "structure": {"cell": {"a": 4.353, "c": 45.352}, "sites": [["Au", "3a", 0, 0, 0], ["Sn", "3a", 0, 0, 0.1807], ["Sn", "3a", 0, 0, 0.5988], ["Sn", "3a", 0, 0, 0.7612], ["Te", "3a", 0, 0, 0.059], ["Te", "3a", 0, 0, 0.3083], ["Te", "3a", 0, 0, 0.4769], ["Te", "3a", 0, 0, 0.8936]], "relaxed_in": "r²SCAN+rVV10", "starting_structure": "a calculated one from the Alexandria database"}, "ground_state": {"method": "r²SCAN+rVV10", "program": "dft", "energy_above_hull_meV_per_atom": 47, "magnetic_order": "none"}, "notes_on_the_results": {"notes": ["The parameters are for atoms at rest. Velocities are for the γ ray of 77.3 keV. The splitting has the sign of eQVzz, for the ground level's tabulated quadrupole moment Q of +547 mb (Stone, IAEA, INDC(NDS)-0833, 2021).", "At Au the isomer shift comes out as +0.25 mm/s.", "By Löwdin's projections in the DFT code, Au's d orbitals hold 9.76 electrons, and dxy + dx²−y² − (dxz + dyz)/2 − dz² is +0.01, with z along the axis of Vzz. These counts move charge from anions to cations, so they compare only between sites with like neighbours, and to about 0.03 electron. A positive imbalance makes Vzz more positive, but uneven p orbitals, which aren't counted, often outweigh it.", "The isomer shift is against a source in Pt, from the density at the nucleus by a straight line that is fitted to the measured shifts of 12 sites. It misses those by nearly a fifth of their range, so the shift isn't given as a value."]}, "run_times": {"this_property": ["r²SCAN+rVV10 single point with electric field gradients (8 atoms, 2,000 k-points): 1.8 min on 4 vCPUs (Intel Xeon).", "r²SCAN+rVV10 single point with electric field gradients on a coarser k-mesh as a check (8 atoms, 968 k-points): 2.0 min on 4 vCPUs (Intel Xeon).", "r²SCAN+rVV10 single point (8 atoms, 432 k-points): 46 s on 4 vCPUs (AMD EPYC).", "Together these used 18 vCPU-minutes."]}}